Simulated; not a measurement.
{"material": "amorphous Ta₈₀Hf₁₃Si₇ oxide", "nominal_atomic_percent": {"Hf": 3.82, "O": 70.59, "Si": 2.06, "Ta": 23.53}, "how_its_cells_were_made": "The learned potential PET-MAD-S 1.6 cooled 6 melts of about 102 atoms (starting temperature 4100 to 4400 K) at 89 to 96 K/ps, with its pressure corrected to DFT's, to 45% of their starting temperature, and then to 300 K in a few ps. VASP, in r²SCAN+rVV10 without spin, then relaxed each glass's atoms and volume at 0 K. Springs kept the hot anions from pairing. So fast a quench leaves more disorder than a real glass has, and the composition may really crystallise or unmix.", "cells": 6, "density": {"method": "The volume that VASP's r²SCAN+rVV10 gave after the learned potential's quench.", "known_error": "It was 4% from the measured density (root mean square) in 45 oxide glasses and dense films.", "g_per_cm3": 7.43}, "thermal_conductivity": {"method": "Calculated by the harmonic theory of Allen and Feldman, in r²SCAN+rVV10 without spin, by our plane-wave PAW DFT code. That relaxed each cell's atoms again at its volume, to 0.003 eV/Å, and found its force constants by perturbation theory, at 500 eV and Γ. They were interpolated to 4×4×4 wavevectors, with the long-ranged forces of the Born charges. A mode's diffusivity sums its couplings to the others by the heat flux, and we gave that sum's delta function a Gaussian's standard deviation of 1.1 meV, which is four spacings of the lower half of the modes. The modes have Bose–Einstein statistics, and the structure is frozen at every temperature. Anharmonicity, the long free paths of sound waves, any electrons' heat and a film's interfaces are left out.", "known_error": "It usually reads low, and it failed its check on films. For about 55 bulk oxide glasses at room temperature, it gave a median 0.8 of the measured value, and 0.65 to 1.1 for eight in ten. About a quarter of those were measured as diffusivities, which we multiplied by our own heat capacities. For 19 oxide and nitride films the median was 0.8 too, but that range was 0.5 to 1.6, and it predicted the changes between one laboratory's films no better than assuming none. In–Zn and In–Ga–Zn oxides read 0.45 to 0.75, and no oxide of Hf or Zr could be checked. Other temperatures are nearly unchecked, and the cold values can be much lower still, as Si₃N₄'s was at 100 K.", "numerical_tests": "In tests on three to fourteen oxide cells each, other k-points, a higher cutoff or HSE06 moved the value at 300 K by under 2%. Twice the atoms moved Al₂O₃'s by 2%, and SiO₂'s by −1 ± 8%. VASP's force constants, with our own sum, agreed within 3% in two cells.", "cautions": ["Some of these results are doubtful; see the notes after them."], "at_300_k_w_per_m_k": 0.67, "its_standard_error_over_the_cells": 0.008, "by_cell_at_300_k_w_per_m_k": {"1": 0.682, "2": 0.685, "3": 0.645, "4": 0.662, "5": 0.696, "6": 0.653}, "thermal_diffusivity_at_300_k_mm2_per_s": 0.304, "by_temperature_w_per_m_k": {"100 K": 0.361, "150 K": 0.478, "200 K": 0.561, "250 K": 0.624, "300 K": 0.67, "400 K": 0.733, "500 K": 0.771, "600 K": 0.794}, "notes_on_the_results": {"cautions": ["In cell 6, some interpolated modes away from Γ are imaginary, and are left out."]}}, "minimum_thermal_conductivity": {"method": "Cahill and Pohl's formula, for comparison, with the speeds of sound from Voigt's averages of VASP's r²SCAN+rVV10 elastic constants. For those a learned potential proposed how the ions follow a strain.", "known_error": "For about 75 oxides and nitrides, the value at 300 K was a median 1.0 times the measured one, and 0.7 to 1.6 for eight in ten. Such cells' Young's moduli average about a fifth under the measured ones, so the speeds are probably a tenth low.", "longitudinal_and_transverse_speeds_km_per_s": [4.0, 2.17], "at_300_k_w_per_m_k": 0.76, "at_high_temperature_w_per_m_k": 0.81}, "thermodynamics": {"method": "Our harmonic sums over the same r²SCAN+rVV10 modes of our DFT code, at constant volume.", "known_error": "They weren't checked against measurements. They leave out anharmonicity, expansion, the glass transition and the configurational entropy.", "heat_capacity_j_per_g_k": {"100 K": 0.128, "150 K": 0.188, "200 K": 0.234, "250 K": 0.269, "300 K": 0.296, "400 K": 0.333, "500 K": 0.354, "600 K": 0.368}, "vibrational_entropy_at_300_k_j_per_k_and_mole_of_atoms": 20.0, "zero_point_energy_mev_per_atom": 73.3}, "vibrations": {"method": "Our sums over the same harmonic r²SCAN+rVV10 modes and Allen–Feldman diffusivities of our DFT code, with the cells pooled. A participation ratio is 1 where all atoms share a mode's energy equally.", "known_error": "They weren't checked against measurements. In four cells of various glasses, VASP's wavenumbers agreed within about 5 cm⁻¹ (root mean square). So small a cell describes the lowest band poorly, and overstates a localised mode's participation ratio.", "columns": ["per cent of the modes", "their mean diffusivity in mm²/s", "per cent of the conductivity at 300 K", "their mean participation ratio at Γ", "per cent of the infrared intensity at Γ, by the Born charges of every cell"], "by_wavenumber_per_cm": {"0 to 100": [10.9, 0.523, 25.4, 0.24, 0.7], "100 to 200": [17.7, 0.337, 25.7, 0.34, 3.7], "200 to 300": [15.8, 0.28, 17.6, 0.37, 10.3], "300 to 400": [13.6, 0.259, 12.7, 0.35, 13.2], "400 to 500": [11.4, 0.183, 6.6, 0.25, 10.5], "500 to 600": [7.6, 0.162, 3.2, 0.16, 14.5], "600 to 700": [8.4, 0.206, 3.6, 0.2, 24.4], "700 to 800": [4.6, 0.26, 2.0, 0.2, 11.6], "800 to 900": [4.1, 0.364, 2.0, 0.22, 5.3], "900 to 1000": [4.3, 0.225, 1.0, 0.15, 3.6], "1000 to 1100": [1.5, 0.103, 0.1, 0.06, 2.0], "1100 to 1200": [0.1, 0.032, 0.0, 0.02, 0.2]}}, "dielectric_response": {"method": "Perturbation theory in r²SCAN+rVV10 by our DFT code, on a shifted 2×2×2 mesh, with the ions' part from the harmonic modes at Γ. One soft mode can dominate that part in a cell, so these are medians over every cell.", "known_error": "These weren't themselves checked against measurements. In 356 oxide cells both constants were a median 2% above those of a method in VASP, whose static constant erred by about 25% against measured oxides. That one was 1.6 to 1.8 times too high for five of nine films with much La or Zr, and only 0.4 to 0.6 of the four highest measured constants, those of Nb₂O₅, SrTa₂O₆, LaLuO₃ and a bismuth borate.", "electronic_dielectric_constant": 4.18, "static_dielectric_constant": 17.5, "mean_born_charges_e": {"Hf": 5.54, "O": -2.42, "Si": 4.01, "Ta": 6.02}}, "run_times": ["r²SCAN+rVV10 relaxation, perturbation theory with a field and Allen–Feldman sums in our DFT code, 6 runs (102 atoms): 638 to 884 s each on 16 vCPUs (AMD EPYC)."]}